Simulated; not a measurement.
{"formula": "Bi2ZnSnO6", "space_group": "P2_1/c", "property": "phonon spectrum", "method": {"name": "harmonic phonons by finite displacements in r²SCAN", "program": "The DFT code for the forces and phonopy 4.13 for the interpolation, with our own scripts for the force constants and sums", "known_error": "In our tests of r²SCAN on insulators without moments, the highest optical frequency at Γ, without any longitudinal shift, was typically 1.3% from the measured one (91 crystals) and the entropy at 298 K 1.2% (62), with nine in ten within about 6 and 4%, but one soft polar mode was 30% too low."}, "notes": ["The force constants are from frozen waves at 8 distinct wavevectors, on a superlattice that is at least 11 Å across.", "The LO–TO splitting is from Born charges and ε∞ found by perturbation theory with r²SCAN.", "The optical frequencies at Γ are without the shift of the longitudinal modes.", "The sums over the modes are given whether or not the crystal survives to each temperature, and leave out anharmonicity and thermal expansion.", "An instability between the calculated wavevectors could be missed, as could a weak one to a uniform strain.", "The Debye temperature is that of a Debye spectrum with the same mean frequency, and can lie far from the usual one, which rests on the sound waves.", "The dispersion's lines are in the reciprocal axes of the conventional cell, and run from Γ up to the wave that doubles the primitive cell. A point with * is interpolated, which is least sure for the lowest branches, and can make a real mode imaginary. At ζ = 0 the longitudinal modes have their shift for that direction.", "Wavevectors q are in the reciprocal axes of the conventional cell.", "The vibrations are calculated without spin–orbit coupling, which can shift them with such heavy atoms.", "The remaining notes are on the crystal's structure and ground state.", "With spin–orbit coupling a gap in r²SCAN is usually too narrow, so it needn't be nearer the real one than the gap without."], "caution": "Some of these results are doubtful; see the notes after them.", "structure": {"cell": {"a": 5.516, "b": 5.886, "c": 9.616, "beta": 124.58}, "sites": [["Bi", "4e", 0.2416, 0.0473, 0.751], ["Zn", "2a", 0, 0, 0], ["Sn", "2d", 0.5, 0, 0.5], ["O", "4e", 0.1352, 0.183, 0.4501], ["O", "4e", 0.2743, 0.6958, 0.4482], ["O", "4e", 0.3656, 0.036, 0.2506]], "relaxed_in": "r²SCAN", "starting_structure": "a calculated one from the Alexandria database"}, "values": {"has_imaginary_modes": null, "highest_frequency_cm-1": 606, "optical_frequencies_at_gamma_cm-1": [20, 57, 59, 71, 74, 78, 78, 107, 110, 118, 123, 123, 125, 127, 138, 156, 158, 179, 184, 188, 195, 210, 221, 224, 229, 241, 246, 247, 248, 253, 270, 276, 282, 317, 322, 328, 342, 356, 373, 379, 384, 385, 388, 419, 426, 450, 450, 495, 497, 498, 520, 528, 535, 541, 544, 588, 599], "highest_longitudinal_frequency_at_gamma_cm-1": 606, "frequencies_at_zone_boundary_cm-1": {"q = (1/2, 1/2, 1/2)": [30, 30, 52, 52, 63, 63, 74, 74, 76, 76, 121, 121, 124, 124, 130, 130, 140, 140, 152, 152, 168, 168, 179, 179, 192, 192, 214, 214, 231, 231, 236, 236, 282, 282, 286, 286, 316, 316, 352, 352, 370, 370, 378, 378, 390, 390, 458, 458, 472, 472, 495, 495, 525, 525, 547, 547, 552, 552, 598, 598], "q = (1/2, 0, 0)": [33, 35, 39, 59, 67, 72, 75, 75, 77, 81, 83, 85, 131, 140, 140, 142, 142, 151, 162, 167, 169, 170, 175, 187, 190, 203, 212, 215, 223, 236, 252, 253, 253, 257, 261, 275, 312, 319, 327, 360, 364, 376, 386, 405, 426, 428, 430, 455, 456, 456, 477, 489, 491, 524, 535, 539, 573, 590, 599, 603], "q = (0, 1/2, 0)": [35, 35, 50, 50, 60, 60, 73, 73, 86, 86, 98, 98, 123, 123, 139, 139, 151, 151, 164, 164, 171, 171, 182, 182, 198, 198, 205, 205, 224, 224, 241, 241, 280, 280, 290, 290, 328, 328, 359, 359, 372, 372, 387, 387, 419, 419, 445, 445, 447, 447, 494, 494, 501, 501, 533, 533, 579, 579, 598, 598], "q = (0, 1/2, 1/2)": [40, 40, 44, 44, 66, 66, 76, 76, 86, 86, 92, 92, 130, 130, 145, 145, 155, 155, 164, 164, 176, 176, 185, 185, 192, 192, 208, 208, 216, 216, 248, 248, 273, 273, 282, 282, 334, 334, 350, 350, 375, 375, 385, 385, 426, 426, 455, 455, 465, 465, 481, 481, 492, 492, 510, 510, 588, 588, 601, 601], "q = (1/2, 1/2, 0)": [43, 43, 46, 46, 71, 71, 73, 73, 88, 88, 98, 98, 120, 120, 131, 131, 144, 144, 156, 156, 161, 161, 175, 175, 194, 194, 198, 198, 231, 231, 246, 246, 270, 270, 277, 277, 328, 328, 343, 343, 374, 374, 382, 382, 422, 422, 450, 450, 477, 477, 495, 495, 504, 504, 526, 526, 572, 572, 602, 602], "q = (1/2, 0, 1/2)": [43, 43, 54, 54, 59, 59, 64, 64, 85, 85, 103, 103, 116, 116, 134, 134, 142, 142, 159, 159, 165, 165, 176, 176, 190, 190, 218, 218, 234, 234, 247, 247, 254, 254, 294, 294, 327, 327, 346, 346, 365, 365, 388, 388, 420, 420, 430, 430, 454, 454, 504, 504, 516, 516, 536, 536, 571, 571, 601, 601], "q = (0, 0, 1/2)": [49, 49, 54, 54, 60, 60, 75, 75, 91, 91, 99, 99, 120, 120, 126, 126, 151, 151, 171, 171, 174, 174, 196, 196, 220, 220, 223, 223, 245, 245, 248, 248, 265, 265, 276, 276, 327, 327, 350, 350, 378, 378, 388, 388, 401, 401, 452, 452, 460, 460, 475, 475, 502, 502, 536, 536, 574, 574, 597, 597]}, "dispersion_cm-1": {"(ζ, 0, 0)": {"ζ = 0": [0, 0, 0, 57, 59, 59, 71, 77, 78, 80, 107, 110, 123, 123, 124, 125, 138, 144, 158, 174, 179, 188, 195, 207, 210, 225, 229, 238, 246, 246, 248, 253, 270, 276, 278, 282, 317, 322, 328, 343, 373, 379, 384, 385, 388, 419, 426, 445, 450, 482, 495, 497, 520, 520, 528, 535, 544, 585, 588, 599], "ζ = 1/4*": [37, 37, 46, 53, 68, 68, 75, 75, 79, 84, 87, 98, 105, 132, 133, 134, 140, 151, 158, 169, 177, 178, 181, 195, 207, 208, 213, 222, 239, 243, 247, 251, 256, 262, 281, 288, 305, 324, 345, 357, 364, 368, 382, 397, 401, 419, 428, 445, 457, 479, 486, 502, 511, 512, 531, 531, 565, 584, 596, 600], "ζ = 1/2": [33, 35, 39, 59, 67, 72, 75, 75, 77, 81, 83, 85, 131, 140, 140, 142, 142, 151, 162, 167, 169, 170, 175, 187, 190, 203, 212, 215, 223, 236, 252, 253, 253, 257, 261, 275, 312, 319, 327, 360, 364, 376, 386, 405, 426, 428, 430, 455, 456, 456, 477, 489, 491, 524, 535, 539, 573, 590, 599, 603]}, "(0, ζ, 0)": {"ζ = 0": [0, 0, 0, 20, 57, 60, 71, 74, 77, 78, 107, 110, 118, 123, 123, 127, 133, 144, 156, 173, 184, 188, 192, 207, 210, 221, 227, 229, 241, 246, 247, 248, 270, 276, 281, 316, 322, 328, 342, 356, 370, 373, 379, 384, 385, 419, 421, 426, 450, 458, 495, 498, 508, 527, 528, 541, 544, 588, 599, 606], "ζ = 1/4*": [25, 28, 42, 59, 61, 65, 66, 73, 75, 81, 96, 100, 103, 129, 133, 134, 144, 148, 159, 174, 180, 182, 189, 198, 200, 206, 207, 221, 228, 236, 236, 260, 278, 280, 282, 304, 324, 327, 352, 358, 362, 381, 385, 387, 399, 417, 424, 444, 445, 462, 479, 500, 506, 522, 530, 533, 558, 593, 595, 602], "ζ = 1/2": [35, 35, 50, 50, 60, 60, 73, 73, 86, 86, 98, 98, 123, 123, 139, 139, 151, 151, 164, 164, 171, 171, 182, 182, 198, 198, 205, 205, 224, 224, 241, 241, 280, 280, 290, 290, 328, 328, 359, 359, 372, 372, 387, 387, 419, 419, 445, 445, 447, 447, 494, 494, 501, 501, 533, 533, 579, 579, 598, 598]}, "(0, 0, ζ)": {"ζ = 0": [0, 0, 0, 57, 59, 70, 71, 77, 78, 107, 110, 118, 123, 123, 125, 127, 138, 144, 157, 158, 179, 188, 195, 210, 219, 225, 229, 229, 246, 246, 248, 253, 270, 276, 282, 287, 317, 322, 328, 350, 373, 379, 384, 385, 388, 419, 426, 449, 450, 458, 495, 497, 506, 520, 535, 539, 544, 587, 588, 599], "ζ = 1/4*": [30, 31, 48, 53, 56, 70, 73, 76, 80, 96, 100, 114, 119, 124, 127, 127, 143, 149, 161, 169, 175, 183, 188, 214, 216, 221, 223, 228, 244, 245, 250, 255, 269, 272, 276, 276, 318, 328, 341, 350, 374, 381, 385, 386, 393, 413, 430, 452, 454, 463, 487, 496, 500, 505, 534, 538, 559, 584, 592, 599], "ζ = 1/2": [49, 49, 54, 54, 60, 60, 75, 75, 91, 91, 99, 99, 120, 120, 126, 126, 151, 151, 171, 171, 174, 174, 196, 196, 220, 220, 223, 223, 245, 245, 248, 248, 265, 265, 276, 276, 327, 327, 350, 350, 378, 378, 388, 388, 401, 401, 452, 452, 460, 460, 475, 475, 502, 502, 536, 536, 574, 574, 597, 597]}}, "density_of_states": {"bin_width_cm-1": 40, "percent_of_modes": [3, 11, 7, 11, 11, 8, 8, 3, 6, 7, 4, 6, 6, 4, 5, 1]}, "mean_frequency_cm-1": 274, "mean_frequency_by_element_cm-1": {"Bi": 96, "Zn": 154, "Sn": 208, "O": 365}, "debye_temperature_of_the_mean_frequency_K": 526, "widest_gap_cm-1": 0, "zero_point_energy_meV_per_atom": 51.0, "vibrational_free_energy_meV_per_atom": {"50 K": 50, "100 K": 47, "200 K": 33, "298 K": 10, "600 K": -99, "1000 K": -301}, "vibrational_entropy_J_per_K_mol_atoms": {"50 K": 3.2, "100 K": 8.6, "200 K": 18.5, "298 K": 26.2, "600 K": 42.1, "1000 K": 54.4}, "isochoric_heat_capacity_J_per_K_mol_atoms": {"50 K": 5.2, "100 K": 10.8, "200 K": 17.8, "298 K": 20.9, "600 K": 23.8, "1000 K": 24.5}, "isochoric_specific_heat_at_298_K_J_per_g_K": 0.3, "mean_on_site_force_constant_N_per_m": {"Bi": 176, "Zn": 104, "Sn": 393, "O": 144}, "rms_displacement_along_one_axis_at_298_K_Å": null, "rms_displacement_along_one_axis_at_0_K_Å": null, "rms_displacement_by_axis_at_298_K_Å": null}, "ground_state": {"method": "r²SCAN", "program": "dft", "energy_above_hull_meV_per_atom": 72, "magnetic_order": "none"}, "notes_on_the_results": {"notes": ["The zone's boundary is listed only where a wave doubles the cell. The softest mode there has 72% of its kinetic energy on Bi and 11% on Zn.", "The spectrum has no gap wider than 6 cm⁻¹.", "A mode at Γ or on the zone's boundary is too soft, beside the calculation's noise, to be sure of its frequency or that it's real, so the displacements are unsettled and may be far off, and the sums at 50 to 200 K are less sure than the rest.", "The remaining notes are on the crystal's structure and ground state.", "Without spin–orbit coupling, a wide gap in r²SCAN of an oxide of Bi is typically within about 10% of the measured edge of absorption."]}, "run_times": {"this_property": ["r²SCAN single point (20 atoms, 64 k-points): 30 s on 4 vCPUs (Intel Xeon).", "r²SCAN single point, 144 runs: from 7 s (20 atoms, 64 k-points) to 1.8 min (40 atoms, 32 k-points) on 16 vCPUs, summing to 86 min.", "r²SCAN DFPT permittivity and Born charges with their ground state (20 atoms, 36 k-points, further k-points of its own for the field's response): 18 s on 16 vCPUs (Intel Xeon).", "phonopy, phonon spectrum and thermal properties from given force constants (20 atoms): 14 s on 4 vCPUs (Intel Xeon).", "phonopy, phonon density of states from given force constants (20 atoms): 5 s on 4 vCPUs (Intel Xeon).", "phonopy, phonon dispersion from given force constants (20 atoms): 1 s on 4 vCPUs (Intel Xeon).", "Together these used 23 vCPU-hours."]}}